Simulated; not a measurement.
{"formula": "TiNbIr2", "space_group": "P4/mmm", "property": "surface energy and work function", "of": {"face": "(1 0 0)", "terminations": ["TiNb, with 2 Ir at 1.46 Å beneath it as cut", "2 Ir, with TiNb at 1.46 Å beneath it as cut"]}, "method": {"name": "r²SCAN on a slab", "program": "dft", "known_error": "In our r²SCAN tests, work functions were 0.2 eV too low on average and up to 0.7 (37 faces of 16 crystals), and five elements' mean surface energies within 21% of measurement; compounds' are untested."}, "notes": ["The surface stress is rough: in our test on one face of a metal, it went from 0.8 to 1.9 N/m with the mesh and the thickness.", "The slab's two sides differ, so its energy and stress are their means, and any pair of numbers is in the order of the terminations.", "The slab is bare and stoichiometric. A learned potential (PET-OMat) chose its cut and starting positions, from which r²SCAN relaxed it, with its middle held. A reconstruction may have been missed, and no other thickness was tried.", "The values leave out spin–orbit coupling."], "caution": "Some of these results are doubtful; see the notes after them.", "structure": {"cell": {"a": 2.921, "c": 7.204}, "sites": [["Ti", "1a", 0, 0, 0], ["Nb", "1b", 0, 0, 0.5], ["Ir", "2h", 0.5, 0.5, 0.2239]], "relaxed_in": "r²SCAN", "starting_structure": "a calculated one from the Open Quantum Materials Database", "slab": {"atoms": 20, "thickness_A": 14.6, "surface_cell": {"a": 2.92, "b": 7.2, "gamma": 90.0}}}, "values": {"mean_surface_energy_J_per_m2": 2.86, "work_function_eV": [3.78, 4.37], "mean_tensile_surface_stress_averaged_over_directions_N_per_m": 2.5, "outer_atoms_move_out_from_slab_middle_A": [{"Ti": 0.11, "Nb": -0.29}, {"Ir": -0.22}]}, "ground_state": {"method": "r²SCAN", "program": "dft", "energy_above_hull_meV_per_atom": 0, "magnetic_order": "none"}, "notes_on_the_results": {"notes": ["The final run, on a finer mesh than the relaxation's, leaves forces of up to 0.10 eV/Å, so the moves are rough.", "The cut breaks 19.0 Nb–Ir (2.87 Å), 19.0 Ti–Ir (2.62 Å), 9.5 Ir–Ir (2.92 Å), 4.8 Nb–Nb (2.92 Å) and 4.8 Ti–Ti (2.92 Å) bonds per nm², for the two new faces together.", "Another cut of this face gives 2.65 J/m²."]}, "run_times": {"this_property": ["The learned potential PET-OMat, first guess at the structure, which DFT may not use (4 atoms): 7 s on 4 vCPUs (Intel Xeon).", "The learned potential PET-OMat, screening and relaxations of candidate slabs, 3 runs (at most 112 atoms): from 17 s (1 face) to 2.4 min (14 faces) on 16 vCPUs (AMD EPYC), summing to 3.1 min.", "r²SCAN relaxation in a fixed cell, 2 runs (cell with vacuum): 42 s (8 atoms, 169 k-points, 6 steps) and 2.8 min (28 atoms, 52 k-points, 5 steps) on 4 vCPUs (Intel Xeon).", "r²SCAN relaxation in a fixed cell, 3 runs (cell with vacuum): from 21 s (16 atoms, 81 k-points, 4 steps) to 63 s (20 atoms, 65 k-points, 5 steps) on 16 vCPUs (Intel Xeon), summing to 1.8 min.", "r²SCAN single point, 6 runs: from 24 s (4 atoms, 3,249 k-points) to 4.6 min (28 atoms, 114 k-points, cell with vacuum) on 4 vCPUs (Intel Xeon), summing to 7.9 min.", "r²SCAN single point, 3 runs (cell with vacuum): from 32 s to 45 s (both of those: 20 atoms, 152 k-points) on 16 vCPUs, summing to 1.9 min.", "Together these used 2.6 vCPU-hours.", "These runs were for 5 cuts of its faces together."]}}